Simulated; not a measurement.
{"formula": "BaCu2RhF8", "space_group": "C2/m", "property": "lattice thermal conductivity", "of": {"temperature_K": 300}, "method": {"name": "harmonic phonons by finite displacements in r²SCAN", "program": "Our DFT code for the forces and phonopy 4.13 for the interpolation, with our own scripts for the force constants and sums", "known_error": "In our tests of r²SCAN, 11 of 136 crystals with a measured structure had an imaginary mode, and in 7 crystals whose lowest mode was at 20i to 73i cm⁻¹, VASP's lay within 9 cm⁻¹ of it."}, "notes": ["The electrons are smeared by 0.15 eV, which weakens any anomaly that comes from the Fermi surface.", "The k-points can move a metal's low modes far: in our tests a denser mesh raised one by half in one metal, and made a large imaginary one real in another.", "The spectrum is that of this magnetic state, and weak moments that the real metal lacks could hide an instability.", "Wavevectors q are in the reciprocal axes of the conventional cell.", "The remaining notes are on the crystal's structure and ground state.", "Without a U, r²SCAN can turn an insulating oxide or halide with moments into a metal.", "r²SCAN can give a metal moments that are too large, or that the real one lacks, and can choose the wrong order."], "caution": "The crystal's structure or ground state is in some doubt; see the notes after the results.", "values": {"conductivity_W_per_m_K": null}, "structure": {"cell": {"a": 8.053, "b": 5.472, "c": 7.858, "beta": 93.84}, "sites": [["Ba", "2a", 0, 0, 0], ["Cu", "4i", 0.3289, 0, 0.7016], ["Rh", "2c", 0, 0, 0.5], ["F", "4i", 0.2424, 0, 0.4731], ["F", "4i", 0.3233, 0, 0.9399], ["F", "8j", 0.0174, 0.235, 0.6939]], "relaxed_in": "r²SCAN", "starting_structure": "a calculated one from the Alexandria database"}, "ground_state": {"method": "r²SCAN", "program": "our DFT code", "energy_above_hull_meV_per_atom": 153, "magnetic_order": "ferromagnetic", "kind_of_order_is_decided_in_this_method": false}, "notes_on_the_results": {"notes": ["No conductivity was calculated, since the Boltzmann equation needs every phonon to be real.", "There are imaginary modes at 6 of the 6 wavevectors that were calculated. The lowest calculated mode is 55i cm⁻¹ at q = (0, 0, 1/2). It has 57% of its kinetic energy on F and 39% on Ba, and moves the atoms mostly along b. F moves furthest. So in r²SCAN the crystal would distort at 0 K, but that functional can invent such a mode in a magnetic metal. In our test it gave a stable ferromagnet (hcp Co) a mode of about 250i cm⁻¹ in two codes, where PBEsol has a real one at 266 cm⁻¹.", "The remaining notes are on the crystal's structure and ground state.", "The magnetic order is undecided, since the lowest states are too close to rank with confidence.", "The ground state's Fermi level lies about 0.4 eV above a gap of about 0.3 eV, with 1 electron between them for every 12 atoms, and about 0.2 eV below a gap of about 1.0 eV, with 1 hole between them for every 12 atoms."]}, "run_times": {"this_property": ["Our DFT code, r²SCAN single point, 184 runs (spin-polarised): from 22 s (12 atoms, 384 k-points) to 8.9 min (24 atoms, 432 k-points) on 16 vCPUs, summing to 7.4 h.", "phonopy, phonon spectrum and thermal properties from given force constants (12 atoms): 1 s on 4 vCPUs (AMD EPYC).", "phonopy, phonon density of states from given force constants (12 atoms): 1 s on 4 vCPUs (AMD EPYC).", "Together these used 119 vCPU-hours."]}}